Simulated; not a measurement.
{"formula": "Nd2Fe2O3Se2", "space_group": "I4/mmm", "property": "magnetic ground state among collinear orders", "method": {"name": "r²SCAN", "program": "our DFT code", "known_error": "On insulators without a U in our tests, it told rightly whether a magnet has a net moment or is an antiferromagnet in 124 of 135, missed measured ordered moments by 0.4 μB on average, and gave an order to 9 of 22 that really have none. Its competing phases and elements may have used one too. Put on one zero, their energies agreed within 0.13 meV per atom in nine of ten, but about one magnetic run in fifty ended in another state."}, "notes": ["The moments are spins alone, and a site's is that within a sphere whose radius is about 0.4 of its atom's shortest bond.", "Nd is calculated as trivalent, with its 4f electrons held in the core, so their moment and levels are left out. Its PAW file is pslibrary's, regenerated with an added f projector that was set by agreement with VASP.", "r²SCAN puts the magnetic metals Cr, Fe and Co too low in energy beside many of their compounds, so this crystal's energy above the hull may be too high."], "caution": "Some of these results are doubtful; see the notes after them.", "structure": {"cell": {"a": 4.021, "c": 18.731}, "sites": [["Nd", "4e", 0, 0, 0.1863], ["Fe", "4c", 0, 0.5, 0], ["O", "2a", 0, 0, 0], ["O", "4d", 0, 0.5, 0.25], ["Se", "4e", 0, 0, 0.403]], "relaxed_in": "r²SCAN", "starting_structure": "a calculated one from the Materials Project"}, "values": {"magnetic_order_without_4f_moments": "antiferromagnetic", "kind_of_order_is_decided_in_this_method": true, "net_moment_without_4f_moments_μB_per_formula_unit": 0.0, "site_moments_without_4f_moments_μB": {"Fe": [3.19, -3.19], "Se": [0.12, -0.12, 0.0]}, "list_of_orders": [{"order": "the ground state's order (spins opposed in half of the Fe–Fe pairs at 2.84 Å, half at 4.02 Å and half at 9.37 Å)", "energy_meV_per_magnetic_atom": -44}, {"order": "spins opposed in half of the Fe–Fe pairs at 2.84 Å, all at 4.02 Å and none at 9.37 Å", "energy_meV_per_magnetic_atom": -19.5}, {"order": "spins opposed in half of the Fe–Fe pairs at 2.84 Å, all at 4.02 Å and all at 9.37 Å", "energy_meV_per_magnetic_atom": -19.4}, {"order": "spins opposed in all of the Fe–Fe pairs at 2.84 Å, none at 4.02 Å and all at 9.37 Å", "energy_meV_per_magnetic_atom": -5.6}, {"order": "parallel spins", "energy_meV_per_magnetic_atom": 0}]}, "measured": ["The measured magnetic order of its Fe atoms is antiferromagnetic, in a non-collinear 2-k pattern, at 1.5 K, by neutron diffraction, on a powder (McCabe et al., arXiv:1410.4990, 2014).", "The measured ordered moment of its Fe atoms is 3.18 μB, at 1.5 K, by neutron diffraction, on a powder (McCabe et al., arXiv:1410.4990, 2014).", "A real order can be non-collinear, or repeat over a longer distance than any of the few arrangements that are calculated.", "An ordered moment that is measured by neutrons includes the orbital part, and in an antiferromagnet is lowered by zero-point fluctuations of the spins, while a calculated one is the spin within a sphere."], "ground_state": {"method": "r²SCAN", "program": "our DFT code", "energy_above_hull_meV_per_atom": 47}, "notes_on_the_results": {"notes": ["By their coarse meshes of k-points, the list's energies can be several meV off.", "Spins are opposed in half of the Fe–Fe pairs at 2.84 Å and in half at 4.02 Å. The pairs that O bridges at over 140° are Fe–O–Fe at 4.02 Å (180°), all opposed.", "This is the lowest state found from nine collinear starts. The list's distances and energies, per Fe, are from rougher runs with fewer k-points, on the structure relaxed from parallel spins. With the full k-points, and relaxed only where that promised a gain, this state lies 44 meV per Fe below parallel spins. Relaxing this order promised next to no gain, so its structure is the one to which the parallel start relaxed. The list leaves out further states, from −6.1 up. In the list, the state at 0 is a metal.", "Without a U, the gap in r²SCAN of a compound with moments on an open d shell can be several times too narrow."]}}